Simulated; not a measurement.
{"formula": "Pr3AsS5Cl2", "space_group": "Cc", "property": "surface energy and band edges", "of": {"face": "(0 1 0)", "termination": "half a plane of S, with 2 Cl at 0.19 Å, As at 0.79 Å, 3 Pr at 1.51 Å, half a plane of S at 2.37 Å and 3 S at 2.58 Å beneath it as cut"}, "method": {"name": "r²SCAN on a slab, with HSE06 for the band edges that are marked so", "program": "our DFT code", "known_error": "In our tests on ten faces, ionisation energies were on average 0.4 eV off in HSE06 and 0.8 in r²SCAN, and up to 1.1 and 1.7 too low (MgO), and seven faces' affinities 0.3 and 0.4 eV off on average, and up to 0.9 and 1.2; the surface energy is untested."}, "notes": ["The band edges are the crystal's own, and leave out the face's states in the gap.", "The cut isn't flat, but goes round some atoms.", "The band edges leave out the 4f levels of Pr, which may really lie in the gap and set the ionisation energy or the affinity.", "The slab is bare and stoichiometric. A learned potential (PET-OMat) chose its cut and starting positions, from which r²SCAN relaxed it, with its middle held. A reconstruction may have been missed.", "The remaining notes are on the crystal's structure and ground state.", "Pr is calculated as trivalent, with its 4f electrons held in the core, so their moment and levels are left out. Its PAW file is pslibrary's, regenerated with an added f projector that was set by agreement with VASP.", "The gap in r²SCAN is usually too narrow, but the 4f levels that are left out, above all Pr's and Tb's, can really lie inside a wide gap, and make the real one narrower still."], "caution": "Some of these results are doubtful; see the notes after them.", "values": {"surface_energy_J_per_m2": 0.48, "ionisation_energy_eV": 5.88, "electron_affinity_eV": 3.33, "ionisation_energy_hse06_eV": 6.24, "electron_affinity_hse06_eV": 3.11, "gap_at_face_eV": 2.03, "filled_surface_states_above_valence_top_eV": 0.25, "empty_surface_states_below_conduction_bottom_eV": 0.27, "tensile_surface_stress_averaged_over_directions_N_per_m": 0.6, "outer_atoms_move_out_from_slab_middle_A": {"S": 0.2}}, "structure": {"cell": {"a": 22.158, "b": 6.982, "c": 7.1, "beta": 98.95}, "sites": [["Pr", "4a", 0, 0.2025, 0], ["Pr", "4a", 0.1533, 0.208, 0.6494], ["Pr", "4a", 0.2997, 0.2105, 0.1339], ["As", "4a", 0.4536, 0.1902, 0.9435], ["S", "4a", 0.0304, 0.4235, 0.6646], ["S", "4a", 0.0736, 0.0546, 0.3287], ["S", "4a", 0.2295, 0.0553, 0.3947], ["S", "4a", 0.3864, 0.0499, 0.4705], ["S", "4a", 0.4187, 0.4164, 0.1294], ["Cl", "4a", 0.1606, 0.3925, 0.0153], ["Cl", "4a", 0.2845, 0.3993, 0.7682]], "relaxed_in": "r²SCAN", "starting_structure": "a calculated one from the Materials Project", "slab": {"atoms": 110, "thickness_A": 17.5, "surface_cell": {"a": 7.1, "b": 22.16, "gamma": 99.0}}}, "ground_state": {"method": "r²SCAN", "program": "our DFT code", "energy_above_hull_meV_per_atom": 0, "magnetic_order_without_4f_moments": "none"}, "notes_on_the_results": {"notes": ["Relaxing forms new As–S bonds of 2.34 Å in place of severed ones.", "The surface energy isn't converged with thickness: a thinner slab gives 0.56 J/m².", "The gap at the face isn't converged with thickness: a thinner slab's is at most 1.57 eV.", "The cut breaks 5.1 Pr–Cl (2.92 to 2.96 Å), 5.1 Pr–S (2.90 to 3.03 Å) and 1.3 As–S (2.27 Å) bonds per nm², besides 2.6 Pr–As (3.56 Å) contacts, for the two new faces together.", "Another cut of this face gives 0.54 J/m²."]}, "run_times": {"this_property": ["The learned potential PET-OMat, first guess at the structure, which DFT may not use (22 atoms): 10 s on 4 vCPUs (Intel Xeon).", "The learned potential PET-OMat, screening and relaxations of candidate slabs, 6 runs (at most 128 atoms): from 71 s (1 face) to 7.3 min (14 faces) on 16 vCPUs (AMD EPYC), summing to 17 min.", "Our DFT code, r²SCAN single point, 29 runs: from 22 s (44 atoms, 16 k-points) to 9.1 min (132 atoms, 20 k-points, cell with vacuum) on 16 vCPUs (AMD EPYC), summing to 54 min.", "Our DFT code, r²SCAN single point, 6 runs (22 atoms): from 23 s to 34 s (both of those: 24 k-points) on 4 vCPUs (AMD EPYC), summing to 2.8 min.", "Our DFT code, r²SCAN relaxation in a fixed cell, 4 runs (3 k-points, cell with vacuum): from 57 s (66 atoms, 6 steps) to 2.0 min (110 atoms, 9 steps) on 16 vCPUs (AMD EPYC), summing to 5.8 min.", "Our DFT code, r²SCAN single point with band energies, 2 runs (110 atoms, 3 k-points, bands at 11 k-points, cell with vacuum): 2.7 to 3.0 min each on 16 vCPUs (AMD EPYC).", "Our DFT code, r²SCAN single point with band energies, 2 runs (22 atoms, bands at 1 k-point): 19 s (15 k-points) and 21 s (25 k-points) on 4 vCPUs (AMD EPYC).", "Our DFT code, HSE06 single point with band energies (22 atoms, 25 k-points, bands at 3 k-points): 4.2 min on 32 vCPUs (AMD EPYC).", "Our DFT code, HSE06 single point, 2 runs (66 atoms, 2 k-points, cell with vacuum): 11 to 14 min each on 32 vCPUs (AMD EPYC).", "Together these used 38 vCPU-hours.", "These runs were for 12 cuts of its faces together."]}}